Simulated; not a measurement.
{"formula": "Ba2CaAg2", "space_group": "P4/mbm", "property": "relaxed structure and formation energy", "method": {"name": "r²SCAN", "program": "dft", "known_error": "On alloys and other crystals with few anions or none in our tests, it missed measured formation enthalpies by 0.05 eV per atom and volumes by 1.5% on average. Its competing phases and elements may have used any of our builds. Put on one zero, their energies agreed within 0.13 meV per atom in nine of ten, but about one magnetic run in fifty ended in another state."}, "notes": ["A learned potential took the relaxation's first steps, and DFT finished it. No distortion of lower symmetry was looked for, except any that an order of spins or orbitals brings, so the crystal may be unstable against one.", "The hull is built from a list of measured and predicted phases of these elements, in the same method. Most of those were relaxed by a learned potential and then loosely by DFT, which in a few left the potential's cell as it was.", "In our tests the cohesive energies of 22 transition metals missed by 0.4 eV per atom on average, and a compound carries its elements' errors in proportion.", "The states at the Fermi level are averaged over about 0.1 eV.", "The formation energy is relative to bcc Ba, fcc Ca and fcc Ag.", "Our list of phases has no other structure of this formula, so none was compared."], "values": {"formation_energy_eV_per_atom": -0.221, "energy_above_hull_meV_per_atom": 14, "cohesive_energy_eV_per_atom": 2.6, "band_gap_eV": 0.0, "states_at_fermi_level_per_eV_per_atom": 0.65, "unenhanced_sommerfeld_coefficient_mJ_per_K2_per_mol_of_atoms": 1.52, "density_g_per_cm3": 4.79, "volume_Å3_per_atom": 36.77, "magnetic_order": "none", "dimensions_of_bonding": 3, "is_polar": false, "nearest_neighbours_Å": {"Ag–Ag": 3.01, "Ca–Ag": 3.49, "Ba–Ag": 3.52}, "neighbours": {"Ba": "6 Ag (2 at 3.52 and 4 at 3.53 Å) and 4 Ca at 4.04 Å", "Ca": "4 Ag at 3.49 Å and 8 Ba at 4.04 Å [distorted cuboctahedron]", "Ag": "1 Ag at 3.01 Å, 2 Ca at 3.49 Å and 6 Ba (2 at 3.52 and 4 at 3.53 Å)"}, "lowest_mixture_of_other_formulas": [{"formula": "Ba2Ca3Ag4", "space_group": "P2_1/c", "share_of_atoms": 0.6, "formation_energy_eV_per_atom": -0.272, "structure_is_from": "Alexandria"}, {"formula": "BaAg", "space_group": "Pnma", "share_of_atoms": 0.267, "formation_energy_eV_per_atom": -0.267, "structure_is_from": "the Materials Project"}, {"formula": "Ba", "share_of_atoms": 0.133}], "energy_above_that_mixture_meV_per_atom": 14}, "structure": {"cell": {"a": 8.778, "c": 4.772}, "sites": [["Ba", "4g", 0.1709, 0.6709, 0], ["Ca", "2b", 0, 0, 0.5], ["Ag", "4h", 0.379, 0.879, 0.5]], "relaxed_in": "r²SCAN", "before_relaxation": {"source": "a calculated one from the Alexandria database", "space_group": "P4/mbm", "cell": {"a": 8.759, "c": 4.838}, "sites": [["Ba", "4g", 0.1705, 0.6705, 0], ["Ca", "2b", 0, 0, 0.5], ["Ag", "4h", 0.376, 0.876, 0.5]]}}, "notes_on_the_results": {"notes": ["The relaxed crystal is itself among the listed phases, one from Alexandria.", "No lower state came from starting with parallel spins."]}, "run_times": {"relaxation_and_ground_state": ["The learned potential PET-MAD, first guess at the structure, which DFT may not use (10 atoms): 10 s on 4 vCPUs (Intel Xeon).", "r²SCAN single point, 4 runs (10 atoms): from 12 s (80 k-points, light settings) to 22 s (24 k-points, spin-polarised) on 4 vCPUs (AMD EPYC), summing to 75 s.", "r²SCAN relaxation, 2 runs (10 atoms): 11 s (108 k-points, 5 steps) and 14 s (224 k-points, 4 steps) on 16 vCPUs (AMD EPYC).", "r²SCAN single point with band energies (10 atoms, 128 k-points, bands at 74 k-points): 13 s on 16 vCPUs (AMD EPYC).", "Together these used 16 vCPU-minutes."]}}